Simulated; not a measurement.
{"formula": "Sr2SnSi2", "space_group": "Cmmm", "property": "band gap", "method": {"name": "HSE06, without phonons or spin–orbit coupling", "program": "dft", "known_error": "In our tests HSE06 closed several narrow gaps, of up to 0.3 eV, and an optical one of 0.75 eV. A zero can also be false where the real crystal has a lower symmetry."}, "values": {"band_gap_eV": 0.0, "band_gap_with_spin_orbit_eV": null}, "structure": {"cell": {"a": 3.904, "b": 14.781, "c": 4.686}, "sites": [["Sr", "4i", 0, 0.1283, 0], ["Sn", "2c", 0.5, 0, 0.5], ["Si", "4j", 0, 0.2963, 0.5]], "relaxed_in": "r²SCAN", "starting_structure": "a calculated one, made by putting other elements into a structure from the Materials Project or the Crystallography Open Database and relaxing it with the learned potential PET-OMat"}, "ground_state": {"method": "r²SCAN", "program": "dft", "energy_above_hull_meV_per_atom": 53, "band_gap_eV": 0.0, "band_gap_with_spin_orbit_eV": 0.0, "magnetic_order": "none"}, "notes_on_the_results": {"notes": ["HSE06 with spin–orbit coupling wasn't run, since so plain a metal would have no gap with it either."]}, "run_times": {"this_property": ["HSE06 single point with band energies (5 atoms, 144 k-points, bands at 8 k-points): 15 s on 16 vCPUs (AMD EPYC)."]}}